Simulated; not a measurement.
{"material": "amorphous SiO₂/largely crystalline HfO₂ with an oxide layer of 50% Tc and 50% Yb", "family": "dipole layers between amorphous silica and largely crystalline hafnia", "design": {"dopant": "Tc", "codopant": "Yb", "share": 50}, "added_cations_1e14_per_cm2": {"Tc": 3.63, "Yb": 3.63}, "method": "Learned potentials made this structure. NEP89 quenched the two films, and PET-MAD relaxed them, and then, with every mass set to 25 u, melted the middle of the stack at 5000 K, held it at 3200 K for 4.5 ps, cooled it to 1400 K in 9 ps and then to 100 K, and relaxed it. r²SCAN in VASP at 420 eV (PAW, Γ point, dipole correction) then relaxed it for up to 12 steps, towards 0.12 eV/Å. Atoms tagged 0 stayed where the potentials put them, and those tagged 2 moved as one body. A threshold shift is the vacuum step of a blank, which is the same stack with a layer of HfO₂, less this stack's. The learned potential is poor for open 4f shells, so it melted Lu in place of Yb, and only the DFT relaxation tells the two apart. There Yb is trivalent, with its 4f electrons held in the core, so their levels are left out of the gap. In trials with Tc alone, no chain of bonds joined the silica to the hafnia in 8 of 11 cells. The shift of such a cell is that of two separate faces with the oxide between them, and not of a bonded gate stack. Our DFT code has no PAW file of Eu, Gd or Yb with 4f in the core, so VASP calculated these cells. The undoped ones are our DFT code's.", "check_against_measurements": "This method missed its check: for six elements, differences between mean shifts were 0.32 V off, where 0.25 was allowed and predicting no change gives 0.44. That supports a large change's direction, and not its size. The other quantities are unchecked. No measured shift was compared for Tc. No measured shift was compared for Yb.", "limits": "There is no silicon channel, gate metal or fixed charge, and the layer was put at the interface by hand. The potentials have no explicit long-range electrostatics. PET-MAD's energies favour large dipoles more than r²SCAN's do, so it probably exaggerates differences between layers. The slab's free faces can set its gap. The melt's height is fixed by an assumed volume for each oxide, which the added thickness mostly repeats.", "note": "This is one small glass. Its step scatters from glass to glass by 0.6 to 1.2 V, depending on the layer, so only the mean of many is a prediction. A state's shares are of its weight inside VASP's PAW spheres, and another division would give other shares.", "zero_of_the_shifts": "The blank only adds HfO₂ to HfO₂, which should shift nothing, yet its vacuum step lies 0.26 ± 0.05 V from that of the stack with no layer, for an unknown cause. So the zero of these shifts is unsure by about that much, and those from the blank were mostly more negative than the measured ones.", "r2SCAN": {"vacuum_step_hafnia_less_silica_eV": -1.556, "slab_gap_eV": 1.315, "highest_filled_state_shares": {"O": 0.94, "Si": 0.0, "Hf": 0.06, "Yb": 0.0, "Tc": 0.0}, "lowest_empty_state_shares": {"O": 0.34, "Si": 0.0, "Hf": 0.05, "Yb": 0.0, "Tc": 0.61}, "threshold_shift_V": 0.094, "largest_force_left_eV_per_angstrom": 0.139, "dopants": {"Tc": {"effective_coordination_number": 4.03, "oxygen_bond_angstrom": 1.731, "share_of_its_oxygens_on_Si": 0.06, "share_of_its_oxygens_on_Hf": 0.47}, "Yb": {"effective_coordination_number": 4.98, "oxygen_bond_angstrom": 2.183, "share_of_its_oxygens_on_Si": 0.3, "share_of_its_oxygens_on_Hf": 0.6}}, "Si_O_Si_bridges": 43, "oxygens_on_one_Si": 10, "O_O_bonds": 0}, "structure_from_the_learned_potentials": {"cell_angstrom": [10.5, 10.5, 31.0], "elements": "O Si O O O O O O O O O O O Si Si Si O O Si Si O O O O Si Si O Si Si O Si O Si O O O O Si O Si Si O O O Si O O O O O Si O O O O O O O Si O Si O Si O O Si Si Si Si O O O Hf O O Hf Hf O O O O O O O O O O O O Hf O O O Hf O Hf O O O O O O Hf O Hf O O Hf Hf Hf O O Hf O O O Hf Hf O O O O Hf O Hf Hf O Hf O Hf O Hf O O Hf Hf O O O Hf O O O Hf Yb O O Tc O O O O Tc O O O O Yb O Yb O Yb O O O Tc O O O O O Tc", "tags": "0110011100010000110011011111000110010011100000101001011000011110001100111112112222211121222111121121222111221121222211221121212211222112221112121111111111111111111111111111", "positions_angstrom": [[9.02, 7.674, 6.207], [9.864, 8.163, 11.594], [2.997, 7.785, 10.859], [6.569, 7.898, 8.816], [5.704, 0.952, 7.858], [2.852, 9.256, 12.993], [4.386, 10.041, 10.902], [2.754, 1.88, 9.461], [7.184, 9.766, 6.269], [5.627, 4.313, 5.64], [6.888, 3.154, 7.525], [1.411, 3.088, 11.259], [9.786, 10.264, 6.166], [10.114, 6.482, 6.545], [3.222, 9.884, 6.487], [6.782, 3.162, 5.897], [10.356, 9.227, 12.702], [9.085, 8.296, 19.093], [4.653, 4.762, 6.906], [9.652, 3.538, 6.181], [5.661, 6.041, 10.496], [9.508, 6.8, 12.411], [3.261, 10.345, 8.039], [5.764, 2.506, 9.919], [4.86, 5.058, 11.508], [1.773, 7.06, 10.052], [1.884, 10.136, 10.489], [9.675, 5.676, 13.507], [9.175, 4.836, 8.803], [6.327, 1.685, 5.406], [5.993, 0.391, 6.334], [6.855, 10.105, 10.161], [3.013, 9.341, 11.354], [0.166, 2.249, 6.04], [3.303, 5.57, 6.482], [0.066, 4.538, 12.789], [5.41, 5.811, 7.872], [2.508, 6.942, 6.899], [6.214, 1.083, 12.12], [5.462, 2.37, 11.523], [7.685, 8.902, 9.495], [2.224, 7.022, 8.491], [3.272, 8.268, 6.406], [9.987, 6.098, 8.137], [8.67, 9.215, 6.697], [1.891, 0.118, 5.865], [8.496, 8.353, 10.767], [4.352, 3.371, 7.743], [5.977, 8.906, 12.553], [10.084, 5.055, 5.734], [0.534, 0.724, 6.569], [9.767, 4.353, 10.228], [1.067, 7.062, 6.187], [3.87, 2.095, 11.817], [7.93, 4.452, 16.703], [8.748, 9.251, 8.319], [8.274, 3.358, 5.325], [9.363, 3.619, 7.764], [5.638, 2.512, 8.331], [6.526, 2.899, 14.883], [5.912, 10.092, 11.485], [4.372, 5.937, 12.732], [0.53, 4.43, 11.234], [4.597, 10.316, 5.766], [0.81, 0.624, 8.198], [6.348, 6.304, 9.072], [2.918, 2.853, 10.739], [4.24, 6.363, 16.319], [2.168, 0.381, 9.088], [7.698, 5.417, 9.067], [2.987, 5.982, 15.373], [1.472, 5.625, 10.712], [8.89, 4.419, 21.362], [5.83, 3.841, 12.086], [0.688, 10.192, 17.894], [1.988, 0.84, 25.242], [2.113, 9.95, 21.451], [0.925, 5.732, 20.617], [3.736, 7.239, 25.674], [3.736, 10.046, 25.615], [7.235, 10.048, 25.622], [7.238, 1.99, 25.673], [3.737, 4.797, 25.62], [8.659, 0.112, 19.899], [8.867, 2.291, 21.149], [5.136, 5.117, 16.765], [8.977, 4.844, 23.666], [2.32, 3.571, 20.028], [8.986, 7.565, 23.858], [8.986, 0.843, 25.245], [5.485, 10.092, 23.661], [3.621, 7.163, 17.626], [3.589, 3.095, 15.114], [7.377, 7.733, 20.327], [3.232, 5.868, 21.511], [1.987, 6.091, 25.247], [7.078, 3.985, 22.051], [3.6, 0.595, 20.714], [8.976, 10.092, 23.66], [0.832, 7.02, 18.055], [7.235, 4.799, 25.628], [5.486, 4.843, 23.665], [5.488, 0.842, 25.246], [8.067, 4.102, 19.49], [5.405, 10.096, 21.414], [8.587, 1.411, 17.736], [3.737, 1.987, 25.672], [0.238, 3.428, 24.146], [6.386, 4.746, 18.283], [0.139, 7.512, 20.097], [1.984, 4.839, 23.664], [5.89, 9.102, 19.744], [3.739, 8.677, 24.144], [1.988, 2.313, 23.855], [5.487, 7.564, 23.861], [1.984, 10.088, 23.659], [9.279, 10.112, 18.024], [9.397, 0.422, 21.704], [0.235, 10.047, 25.612], [0.238, 7.239, 25.672], [6.111, 1.342, 20.613], [7.252, 9.124, 21.953], [0.238, 8.676, 24.142], [5.122, 7.559, 15.594], [7.237, 3.433, 24.149], [5.269, 4.988, 21.629], [7.238, 7.241, 25.675], [3.738, 3.428, 24.146], [0.148, 8.816, 21.816], [2.184, 8.863, 17.838], [0.239, 1.988, 25.671], [8.986, 6.093, 25.25], [5.489, 2.315, 23.86], [3.8, 8.934, 22.08], [1.224, 6.344, 16.226], [5.488, 6.092, 25.25], [8.987, 2.316, 23.858], [0.236, 4.797, 25.618], [3.822, 9.862, 17.699], [7.692, 2.027, 19.416], [3.7, 3.5, 22.06], [1.987, 7.562, 23.857], [7.372, 9.328, 16.95], [7.236, 8.682, 24.146], [1.106, 9.74, 14.298], [0.377, 3.808, 22.038], [5.027, 4.402, 19.75], [7.96, 9.42, 15.262], [9.642, 9.844, 15.586], [6.102, 2.658, 18.299], [6.139, 6.65, 21.356], [1.309, 4.03, 16.348], [7.956, 3.701, 15.145], [0.443, 7.909, 10.399], [3.711, 4.286, 10.583], [7.804, 7.945, 14.485], [8.202, 4.98, 13.863], [4.56, 7.781, 13.539], [1.577, 1.255, 15.307], [4.367, 2.289, 19.584], [0.725, 0.898, 21.508], [5.401, 8.508, 17.782], [8.954, 6.434, 20.918], [1.87, 8.681, 19.869], [9.232, 2.621, 15.039], [2.053, 4.55, 21.391], [3.011, 2.214, 17.628], [10.284, 6.16, 14.912], [6.64, 6.756, 18.626], [1.602, 8.326, 15.801], [7.159, 0.127, 14.44], [2.337, 2.629, 16.102]]}, "structure_after_r2SCAN": {"cell_angstrom": [10.5, 10.5, 31.0], "elements": "O Si O O O O O O O O O O O Si Si Si O O Si Si O O O O Si Si O Si Si O Si O Si O O O O Si O Si Si O O O Si O O O O O Si O O O O O O O Si O Si O Si O O Si Si Si Si O O O Hf O O Hf Hf O O O O O O O O O O O O Hf O O O Hf O Hf O O O O O O Hf O Hf O O Hf Hf Hf O O Hf O O O Hf Hf O O O O Hf O Hf Hf O Hf O Hf O Hf O O Hf Hf O O O Hf O O O Hf Yb O O Tc O O O O Tc O O O O Yb O Yb O Yb O O O Tc O O O O O Tc", "tags": "0110011100010000110011011111000110010011100000101001011000011110001100111112112222211121222111121121222111221121222211221121212211222112221112121111111111111111111111111111", "positions_angstrom": [[9.02, 7.674, 6.207], [9.856, 8.121, 11.55], [3.01, 7.784, 10.852], [6.569, 7.898, 8.816], [5.704, 0.952, 7.858], [2.867, 9.286, 12.935], [4.389, 10.062, 10.838], [2.775, 1.863, 9.452], [7.184, 9.766, 6.269], [5.627, 4.313, 5.64], [6.888, 3.154, 7.525], [1.424, 3.063, 11.229], [9.786, 10.264, 6.166], [10.114, 6.482, 6.545], [3.222, 9.884, 6.487], [6.782, 3.162, 5.897], [10.342, 9.177, 12.668], [9.208, 8.276, 18.844], [4.653, 4.762, 6.906], [9.652, 3.538, 6.181], [5.657, 6.043, 10.495], [9.522, 6.743, 12.346], [3.261, 10.345, 8.039], [5.77, 2.497, 9.915], [4.857, 5.038, 11.477], [1.786, 7.044, 10.046], [1.868, 10.124, 10.475], [9.659, 5.62, 13.445], [9.175, 4.836, 8.803], [6.327, 1.685, 5.406], [5.993, 0.391, 6.334], [6.876, 10.121, 10.142], [3.029, 9.352, 11.302], [0.166, 2.249, 6.04], [3.303, 5.57, 6.482], [0.099, 4.497, 12.772], [5.41, 5.811, 7.872], [2.508, 6.942, 6.899], [6.208, 1.073, 12.106], [5.468, 2.365, 11.514], [7.683, 8.902, 9.482], [2.224, 7.022, 8.491], [3.272, 8.268, 6.406], [9.987, 6.098, 8.137], [8.67, 9.215, 6.697], [1.891, 0.118, 5.865], [8.482, 8.329, 10.752], [4.352, 3.371, 7.743], [5.94, 8.89, 12.494], [10.084, 5.055, 5.734], [0.534, 0.724, 6.569], [9.777, 4.354, 10.225], [1.067, 7.062, 6.187], [3.874, 2.096, 11.816], [8.005, 4.243, 16.493], [8.748, 9.251, 8.319], [8.274, 3.358, 5.325], [9.363, 3.619, 7.764], [5.638, 2.512, 8.331], [6.461, 2.78, 14.696], [5.909, 10.097, 11.444], [4.311, 5.886, 12.696], [0.551, 4.408, 11.213], [4.597, 10.316, 5.766], [0.81, 0.624, 8.198], [6.348, 6.304, 9.072], [2.933, 2.84, 10.719], [4.299, 6.252, 16.156], [2.168, 0.381, 9.088], [7.698, 5.417, 9.067], [3.013, 5.87, 15.254], [1.5, 5.611, 10.715], [8.979, 4.319, 21.098], [5.84, 3.838, 12.066], [0.79, 10.123, 17.626], [2.125, 0.762, 24.951], [2.27, 9.913, 21.19], [1.352, 5.934, 20.544], [3.874, 7.161, 25.383], [3.874, 9.968, 25.324], [7.373, 9.97, 25.331], [7.376, 1.911, 25.382], [3.875, 4.718, 25.329], [8.789, 0.065, 19.664], [9.063, 2.253, 20.857], [5.224, 5.019, 16.566], [9.114, 4.765, 23.375], [2.445, 3.7, 19.774], [9.123, 7.486, 23.568], [9.124, 0.764, 24.954], [5.623, 10.013, 23.37], [3.708, 7.074, 17.466], [3.548, 3.128, 14.939], [7.559, 7.667, 20.053], [3.574, 5.812, 21.471], [2.125, 6.013, 24.956], [7.2, 3.784, 21.794], [3.748, 0.53, 20.461], [9.113, 10.014, 23.369], [0.941, 6.947, 17.889], [7.372, 4.721, 25.337], [5.623, 4.765, 23.374], [5.626, 0.763, 24.955], [8.145, 4.038, 19.25], [5.546, 10.017, 21.16], [8.661, 1.342, 17.493], [3.874, 1.909, 25.381], [0.375, 3.349, 23.856], [6.5, 4.67, 18.06], [0.274, 7.517, 19.838], [2.122, 4.76, 23.373], [6.017, 8.961, 19.531], [3.876, 8.599, 23.852], [2.125, 2.234, 23.564], [5.625, 7.486, 23.57], [2.122, 10.009, 23.368], [9.383, 10.069, 17.781], [9.562, 0.375, 21.446], [0.372, 9.968, 25.321], [0.375, 7.161, 25.381], [6.244, 1.254, 20.365], [7.383, 9.033, 21.683], [0.375, 8.598, 23.851], [5.18, 7.451, 15.434], [7.374, 3.354, 23.858], [5.474, 4.936, 21.378], [7.376, 7.162, 25.384], [3.875, 3.35, 23.855], [0.266, 8.8, 21.547], [2.296, 8.803, 17.6], [0.376, 1.91, 25.38], [9.123, 6.015, 24.959], [5.627, 2.236, 23.569], [3.937, 8.874, 21.805], [1.258, 6.266, 16.068], [5.626, 6.014, 24.959], [9.125, 2.238, 23.567], [0.373, 4.719, 25.326], [3.928, 9.774, 17.419], [7.801, 1.96, 19.184], [3.842, 3.398, 21.746], [2.124, 7.483, 23.566], [7.419, 9.259, 16.737], [7.374, 8.603, 23.855], [1.142, 9.728, 14.203], [0.548, 3.836, 21.725], [5.15, 4.386, 19.511], [8.033, 9.329, 15.069], [9.714, 9.709, 15.447], [6.192, 2.596, 18.098], [6.633, 6.422, 21.195], [1.304, 3.983, 16.251], [7.92, 3.528, 14.928], [0.448, 7.884, 10.371], [3.726, 4.264, 10.542], [7.834, 7.88, 14.278], [8.189, 4.879, 13.738], [4.498, 7.748, 13.436], [1.592, 1.241, 15.185], [4.466, 2.276, 19.406], [0.879, 0.851, 21.241], [5.492, 8.4, 17.57], [9.273, 6.298, 20.558], [2.008, 8.676, 19.609], [9.15, 2.416, 14.736], [2.252, 4.597, 21.211], [3.102, 2.184, 17.452], [10.228, 6.103, 14.866], [6.783, 6.673, 18.402], [1.69, 8.229, 15.61], [7.299, 0.043, 14.218], [2.359, 2.612, 15.965]]}, "run_times": ["melt and quench of 2 cells with the learned potential PET-MAD, 64 runs (172 atoms): 3,918 to 6,129 s each on 4 vCPUs (AMD EPYC).", "r²SCAN relaxation in VASP, 125 runs (172 atoms): 1,512 to 23,569 s each on 16 vCPUs (AMD EPYC, Intel Xeon).", "HSE06 single point in VASP, 4 runs (172 atoms): 1,584 to 2,868 s each on 16 vCPUs (AMD EPYC).", "r²SCAN relaxation in VASP, with no result as it passed its time limit, 2 runs: 24,004 s each on 16 vCPUs (AMD EPYC)."]}